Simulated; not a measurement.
{"kind": "a ferroelectric domain wall's energy and its barrier to moving", "material": "CdSe", "phase": "wurtzite (P6₃mc), whose non-polar parent has flat hexagonal layers. That phase is assumed, and needn't be the stable one, nor switch in practice", "condition": "a bulk crystal strained across its polar axis, by −3% in both directions, with c relaxed, as in a film", "wall": "180° wall on (21-30), an IDB* with a kink every 2½ cells, whose step moves those kinks", "method": "Plane-wave PAW DFT at 0 K, with no applied field and no zero-point energy, in our DFT code, whose builds are named with the runs below. The main method is r²SCAN+rVV10, on whose forces the structures were relaxed. The periodic cell has 108 sites and two walls, and is 37 Å long. Its first two vectors are the single domain's, and its third was free, under that domain's own stress, so that the energies are enthalpies. The two domains were joined at a plane and relaxed, from 3 starts. The learned potential PET-MAD then relaxed 15 shaken or shifted copies of one wall, and DFT tried 1 of the other forms that it found. The step is a climbing elastic band of 7 images, on which one wall moves by 1.37 Å to its next like place, everywhere at once. PET-MAD relaxed 4 starting paths, and DFT 2 of them, with steps that the potential proposed. All that was done again in r²SCAN and PBEsol, each from its own relaxed crystal. The values in LDA and HSE06 are single points on the main method's structures, stretched to each one's own lattice, which tend to agree better than separate relaxations would. Our DFT code's energies are on a 3×2×1 k-mesh through Γ, where the relaxations had it shifted, at a cutoff of 450 eV (300 in HSE06). Its search for lower electronic states was on for each of those points, which were closed shells, without spin. A real wall moves far more easily, by small nuclei and with the help of heat.", "numerical_checks": "In a few early wurtzites and PbTiO₃, VASP's wall energies and barriers on the same structures lay within 3% of these. In 19 walls a search three times as wide changed no energy by over 0.1%, and lowered no barrier by over 3.4 mJ/m² (7%). In short cells of 17 wurtzites and PbTiO₃ the RPA's wall energies lay 3 to 14% over r²SCAN's, and its barriers within 9%. In AgI, CuI and CuBr its energies were 25 to 290% higher, and its barriers up to 41%. In nine fluorites its energies lay within 3%, but for the Pbca wall's, which were about 10 mJ/m² (35 to 71%) lower, and its barriers were up to 54% higher. In longer cells GaN's values moved by under 1%, and the energy and barrier of PbTiO₃'s 90° wall by 1.5 and 11%.", "series": ["The 180° wall on (21-30), an IDB* with a kink every 2½ cells, whose step moves those kinks, in bulk CdSe that is strained across its polar axis, changing the biaxial strain"], "lab_check": "No measured barrier or binding energy was found, nor any directly measured wall energy, so those are unchecked. The main method met five of six marks on walls' structure and gap, which were set beforehand. At GaN's (10-10) wall one domain's Ga layers lie 7.5 pm along c from the other's N layers, against a measured 8 ± 1 (7% less), and the wall expands by 4.7 pm, against 0 ± 4, which is the miss (1.7% of the planes' spacing; Labat et al., doi:10.1021/acsnano.5b03857). That plane is lower than (11-20), as is seen. The gap there is unchanged within 0.4%, where luminescence suggests a fall of 0.55% (arXiv:1607.04036). That met its mark only barely, so small changes of a gap shouldn't be trusted. In GaN with 31% Sc, the steps between facing columns are 2% larger for the metals, and 15% smaller for N, than those imaged in a film that its authors modelled at that share (arXiv:2312.08645).", "wall_energy_mJ_per_m2": {"r²SCAN+rVV10": 154.5, "r²SCAN": 134.9, "PBEsol": 131.7, "LDA": 155.9, "HSE06": 125.6}, "barrier_to_one_step_mJ_per_m2": {"r²SCAN+rVV10": 78.0, "r²SCAN": 77.5, "PBEsol": 83.7, "LDA": 90.1, "HSE06": 78.7}, "frame": "The wall lies in the xy plane, with the domain A above it and B below, and a step moves it upwards, so that B grows. From the non-polar parent, A's cations are shifted against its anions towards +x, and B's towards −x, and at a 90° wall both towards +z as well. A row is a line of atoms along x.", "in_r²SCAN+rVV10": {"single_domain": {"lattice_Å": {"a": 4.187, "c": 7.245}, "tensile_stress_GPa": {"a": -2.6, "c": 0.0}, "change_of_polarisation_as_the_wall_passes_by_Berry_phases_µC_per_cm2": 108.8}, "expansion_across_the_wall_pm": 14, "offset_of_A's_cation_lattice_from_B's_along_x_and_y_pm": [130, -1], "rows_across_the_wall": {"columns": "element, height above the wall (Å), shift along x (Å) from the middle of its three anions in the basal plane and the two along c", "rows": ["Cd -8.7 -0.997", "Cd -7.8 -0.997", "Cd -7.3 -0.997", "Cd -6.4 -0.994", "Cd -5.9 -1.005", "Cd -5.0 -1.002", "Cd -4.6 -1.006", "Cd -3.7 -0.994", "Cd -3.2 -0.997", "Cd -2.3 -0.981", "Cd -1.8 -0.875", "Cd -0.9 -0.841", "Cd -0.5 -0.868", "Cd 0.5 0.870", "Cd 0.9 0.842", "Cd 1.8 0.873", "Cd 2.3 0.981", "Cd 3.2 0.997", "Cd 3.7 0.993", "Cd 4.6 1.006", "Cd 5.0 1.002", "Cd 5.9 1.005", "Cd 6.4 0.994", "Cd 7.3 0.997", "Cd 7.8 0.995", "Cd 8.7 0.997"]}, "bonds_and_charges": {"about": "An ion's neighbours are the counter-ions within 1.27 times the mean of its three shortest bonds.", "in_a_domain": {"Cd": {"ions_by_number_of_neighbours": {"4": 2}, "shortest_mean_longest_bond_Å": [2.615, 2.618, 2.625], "least_and_most_Bader_charge": [0.81, 0.81]}, "Se": {"least_and_most_Bader_charge": [-0.81, -0.81]}}, "within_2.9_Å_of_the_wall": {"Cd": {"ions_by_number_of_neighbours": {"4": 8}, "shortest_mean_longest_bond_Å": [2.58, 2.615, 2.653], "least_and_most_Bader_charge": [0.81, 0.82]}, "Se": {"least_and_most_Bader_charge": [-0.82, -0.81]}}, "the_same_at_the_top_of_the_step": {"Cd": {"ions_by_number_of_neighbours": {"3": 1, "4": 8}, "shortest_mean_longest_bond_Å": [2.56, 2.61, 2.688], "least_and_most_Bader_charge": [0.81, 0.83]}, "Se": {"least_and_most_Bader_charge": [-0.87, -0.8]}}}, "step": {"wall's_area_in_the_cell_Å2": 80.3, "images'_energies_meV": [0, 35, 264, 390, 260, 390, 262, 42, 0], "share_of_the_step's_dipole_by_formal_charges": [0.0, 0.02, 0.16, 0.3, 0.5, 0.7, 0.84, 0.97, 1.0], "furthest_move": "Cd, by 1.32 Å", "order": "The cell's 2 moving rows go one after another."}}, "in_r²SCAN": {"lattice_Å": {"a": 4.21, "c": 7.271}, "tensile_stress_GPa": {"a": -2.6, "c": 0.0}, "change_of_polarisation_as_the_wall_passes_by_Berry_phases_µC_per_cm2": 106.9}, "in_PBEsol": {"lattice_Å": {"a": 4.174, "c": 7.215}, "tensile_stress_GPa": {"a": -2.6, "c": 0.0}, "change_of_polarisation_as_the_wall_passes_by_Berry_phases_µC_per_cm2": 108.5}, "band_edges": {"about": "On the k-mesh, with the potentials lined up in the middles of the domains.", "r²SCAN+rVV10": {"gap_of_a_single_domain_eV": 0.991, "gap_of_the_cell_with_walls_eV": 1.033, "shifts_of_its_valence_and_conduction_edges_eV": [0.01, 0.05]}, "HSE06": {"gap_of_a_single_domain_eV": 1.454, "gap_of_the_cell_with_walls_eV": 1.5, "shifts_of_its_valence_and_conduction_edges_eV": [0.0, 0.05]}}, "structure_in_r²SCAN+rVV10": {"about": "The atoms within 5.5 Å of the plane where the domains were joined, in Å.", "cell": [[7.245, 0.0, 0.0], [0.0, 11.077, 0.0], [0.003, 3.941, 37.275]], "atoms": ["Cd -0.734 7.162 -5.095", "Se 3.889 7.106 -5.098", "Cd 2.885 9.475 -4.647", "Se 0.262 9.522 -4.588", "Cd -0.726 3.212 -3.700", "Se 3.903 3.166 -3.767", "Cd 2.899 5.517 -3.263", "Se 0.282 5.576 -3.273", "Cd -0.721 10.326 -2.288", "Se 3.908 10.254 -2.363", "Cd 2.872 1.531 -2.041", "Se 0.231 1.624 -1.882", "Cd -0.720 6.434 -1.039", "Se 3.876 6.304 -0.988", "Cd 2.877 8.653 -0.596", "Se 0.237 8.758 -0.455", "Cd 0.579 2.421 0.608", "Se 3.218 2.318 0.461", "Cd 4.176 4.644 1.036", "Se -0.420 4.772 0.985", "Cd 0.579 9.545 2.047", "Se 3.221 9.450 1.893", "Cd 4.174 0.748 2.294", "Se -0.454 0.822 2.374", "Cd 0.556 5.561 3.261", "Se 3.172 5.502 3.270", "Cd 4.179 7.863 3.714", "Se -0.450 7.909 3.773", "Cd 0.569 1.598 4.659", "Se 3.192 1.553 4.595", "Cd 4.187 3.916 5.091", "Se -0.435 3.970 5.094"]}, "run_times": ["r²SCAN+rVV10 relaxation of the unit cell in our DFT code, with starts or steps proposed by the learned potential PET-MAD, and its Berry phases, 2 runs (4 atoms): 41 to 94 s each on 8 vCPUs (AMD EPYC, Intel Xeon).", "r²SCAN+rVV10 relaxations and elastic bands of a clean wall in our DFT code, with starts or steps proposed by the learned potential PET-MAD (108 atoms): 2,957 s on 16 vCPUs (AMD EPYC).", "r²SCAN+rVV10 single points in our DFT code, with a search for lower electronic states (108 atoms): 274 s on 16 vCPUs (AMD EPYC).", "LDA relaxation of the unit cell in our DFT code, with starts or steps proposed by the learned potential PET-MAD, and its Berry phases, 2 runs (4 atoms): 55 to 145 s each on 8 vCPUs (AMD EPYC, Intel Xeon).", "LDA single points in our DFT code, with a search for lower electronic states (108 atoms): 174 s on 16 vCPUs (Intel Xeon).", "HSE06 relaxation of the unit cell in our DFT code, with starts or steps proposed by the learned potential PET-MAD, 2 runs (4 atoms): 63 to 76 s each on 8 vCPUs (Intel Xeon).", "HSE06 single points in our DFT code, with a search for lower electronic states (108 atoms): 3,940 s on 16 vCPUs (Intel Xeon).", "r²SCAN relaxation of the unit cell in our DFT code, with starts or steps proposed by the learned potential PET-MAD, and its Berry phases, 2 runs (4 atoms): 60 to 85 s each on 8 vCPUs (AMD EPYC, Intel Xeon).", "r²SCAN relaxations and elastic bands of a clean wall in our DFT code, with starts or steps proposed by the learned potential PET-MAD (108 atoms): 4,391 s on 16 vCPUs (Intel Xeon Platinum 8488C).", "r²SCAN single points in our DFT code, with a search for lower electronic states (108 atoms): 134 s on 16 vCPUs (AMD EPYC 9R45).", "PBEsol relaxation of the unit cell in our DFT code, with starts or steps proposed by the learned potential PET-MAD, and its Berry phases, 2 runs (4 atoms): 73 to 83 s each on 8 vCPUs (AMD EPYC, Intel Xeon).", "PBEsol relaxations and elastic bands of a clean wall in our DFT code, with starts or steps proposed by the learned potential PET-MAD (108 atoms): 2,538 s on 16 vCPUs (AMD EPYC).", "PBEsol single points in our DFT code, with a search for lower electronic states (108 atoms): 141 s on 16 vCPUs (AMD EPYC)."]}